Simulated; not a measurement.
{"formula": "CaRuGa", "space_group": "P4/nmm", "property": "electric field gradients and quadrupole couplings", "method": {"name": "r²SCAN", "program": "dft", "known_error": "In our tests on 74 crystals, 83 quadrupole couplings of various elements lay typically 10% from the measured ones, and within 25% four times in five, though small ones can be far off."}, "notes": ["The gradients are for atoms at rest. Vzz is the tensor's principal value of largest size. A coupling is the size of eQVzz/h, for the isotope's tabulated quadrupole moment Q (Stone, IAEA, INDC(NDS)-0833, 2021)."], "caution": "Some of these results are doubtful; see the notes after them.", "values": {"sites": {"Ca": {"Vzz_1e21_V_per_m2": -0.16, "asymmetry": 0.0, "isotope": "43Ca", "quadrupole_coupling_size_MHz": 0.16, "highest_NQR_line_MHz": 0.034}, "Ru": {"Vzz_1e21_V_per_m2": 9.61, "asymmetry": 0.0, "isotope": "101Ru", "quadrupole_coupling_size_MHz": 107, "highest_NQR_line_MHz": 32.1}, "Ga": {"Vzz_1e21_V_per_m2": 8.92, "asymmetry": 0.0, "Vzz_axis": "along c", "isotope": "69Ga", "quadrupole_coupling_size_MHz": 36.9, "highest_NQR_line_MHz": 18.4}}}, "structure": {"origin_choice": 2, "cell": {"a": 4.498, "c": 6.352}, "sites": [["Ca", "2c", 0.25, 0.25, 0.3115], ["Ru", "2a", 0.75, 0.25, 0], ["Ga", "2c", 0.25, 0.25, 0.8359]], "relaxed_in": "r²SCAN", "starting_structure": "a calculated one from the Open Quantum Materials Database"}, "ground_state": {"method": "r²SCAN", "program": "dft", "energy_above_hull_meV_per_atom": 2, "magnetic_order": "none"}, "notes_on_the_results": {"notes": ["By Löwdin's projections, Ga's p orbital along the axis of Vzz holds 0.77 electrons, and the two across it 0.81 each on average. These counts move charge from anions to cations, so they compare only between sites with like neighbours, and to about 0.03 electron. In our tests an imbalance of under 0.2 electron followed the gradient poorly.", "At Ca and Ru, a coarser mesh of k-points may change the gradient by up to a quarter, or by 0.04 × 10²¹ V/m² where it is small."]}, "run_times": {"this_property": ["r²SCAN single point with electric field gradients (6 atoms, 2,916 k-points): 11 s on 16 vCPUs (AMD EPYC).", "r²SCAN single point with electric field gradients (6 atoms, 1,372 k-points): 16 s on 4 vCPUs (AMD EPYC).", "r²SCAN single point (6 atoms, 720 k-points): 18 s on 4 vCPUs (AMD EPYC).", "Together these used 5.2 vCPU-minutes."]}}